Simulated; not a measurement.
{"film": "Mo", "face": "Mo(321)", "precursor": "MoO2I2", "co_reactants": ["N2H4"], "about": "A calculated cycle of thermal atomic layer deposition (ALD), in growth on one face of the film itself, so it says nothing of nucleation on another material. Its values are calculated, and use a measurement only where they say so. The precursor and the process may never have been tried, and volatility wasn't calculated. * marks an adsorbed species, (g) a gas and (s) a solid. Formulas show which atoms are joined, and no multiple bonds.", "caveat": "In rev-vdW-DF2's tests of this slab with Cl, CO and an adatom, a finer k-mesh than the energies' moved an energy of adsorption by up to 0.02 eV (0.9%), a wider cell (where the site was the same) by 0.010 eV (0.5%), and more held layers by 0.007 eV (0.4%), where the percentages are of those energies' mean size.", "series": ["Thermal ALD on Mo(321) with N2H4, in which the metal's precursor changes", "Thermal ALD on Mo(321) from MoO2I2, in which the co-reactant changes", "Thermal ALD from MoO2I2 and N2H4, in which the film or its face changes"], "conditions": "MoO2I2 at 10 Pa for 2 s, then N2H4 at 100 Pa for 10 s, each followed by 5 s in vacuum.", "method": {"slab": "The slab was cut from the crystal at rev-vdW-DF2's lattice (a = 3.149 Å), and is 8.2 Å thick, with its lowest 45% of atoms held. It has narrow (110) terraces, between close-packed steps.", "dft": "Plane-wave PAW DFT in our DFT code. Each adsorbed fragment and each step was calculated alone on a slab about 11 to 14 Å wide. Learned potentials proposed poses and paths, and rev-vdW-DF2 gave the structures and the adsorbates' harmonic vibrations. r²SCAN+rVV10, optB88-vdW and RPBE are single points on those. optB88-vdW is close kin to rev-vdW-DF2, so their agreement shows little. RPBE has no dispersion, and can leave a molecule unbound on those structures, which acts as a false barrier to its landing, so its kinetics means little for bulky precursors.", "network": "The steps were listed by rule: the loss of each ligand, the scissions of small fragments, chosen transfers of H and of ligands, and the ways to volatile products. A step outside that list may be faster. A metal complex or silane that any of our cycles doses is taken only in the pose in which it lands, even where a step makes it on the face. Some have a form that is lower by 0.2 to about 2 eV, so such a step can be far too slow.", "rates": "Harmonic transition-state theory, on the adsorbates' own modes less a saddle's lowest, with those under 50 cm⁻¹ raised to that, and ideal gases with their full entropy. There's no tunnelling, and equivalent paths count once. Diffusion and a molecule's landing in its adsorbed state are assumed to have no barrier. An atom joins or leaves a solid, with no barrier, as a bare adatom. On a flat face a lone one usually lies well above the solid, so the last ligand may leave more easily at a real step or island. A metal atom can also do so with one of the face's O, as at a kink, and in a further run with one halogen. Either can give etching, which may or may not be real. Where DFT's layers of a compound film's own elements, or of Al or Zn, gather into islands, atoms also pass straight between those and the solids, which can speed etching as well as growth, though a step's values are a lone adatom's. Other atoms first have to leave theirs.", "simulation": "Our own mean-field rate equations, with 15 sites a nm² and nothing fitted to measurements, ran from the clean face for up to 100 cycles. Residues can go on building up for thousands, so even a growth that isn't marked as still changing may later fall, or stop. By-products never return, one with a metal, Si or B but no C or H leaves no faster than its vapour pressure in that functional allows (where it isn't also a reactant, and the calculated solids and 100 Pa of O2 can make it up; RPBE's is often many powers of ten above the others', and can give false etching), and the face keeps its structure. In a cycle, residues stay on top and block the face, and a solid that their chemical potentials favour is only noted. The precursor was also run by itself, on the steps that all its cycles on this face share, and once more with its metal's carbides, nitrides, oxides and phosphides free to grow and one atomic layer of the film within reach. Any carbon of its own can also become graphite, with no barrier, in a third such run, and in no other. In those three its own O, and its N except on a nitride, are crowded as its other fragments are. No other solid has a surface of its own, so the model can miss the growth of an oxide that ends a real window. The cycles ended sooner only where they repeated exactly, or were very slow to integrate. Any others are marked as still changing if their deposit varied by over 5% plus 0.005 atoms a nm² in the last 30, unless they swing. A swing's mean can depend on the time steps. Bare foreign adatoms that are under 1e-20 a site name no solid, unless the face also holds islands of them, or bare carbon chains. A gas whose solids weren't calculated is assumed to have another halide's vapour pressure: MoOI4 takes MoOBr4's. In rev-vdW-DF2 at 300 °C, 37 pairs of one metal's like chlorides, bromides and iodides, of which at least one was under 100 Pa, differed by a mean 0.8 powers of ten (6% of the free energy of vaporisation), and Mo's and Rh's fluorides by up to 4.", "crowding": "A fragment's binding weakens as in DFT's layers of it, or of one with the same two or more atoms other than H, and steeply beyond the densest, which a small cell can make too sharp for a large ligand. Any other, and NH3, is raised by the layer's spreading pressure times its van der Waals footprint, and if it's volatile by at most its binding. Any attraction in DFT's layers is left out, unless single atoms gather into islands. A gas with a calculated vapour pressure counts as volatile above 1e-4 Pa, a sharp switch that can itself start or stop the growth. Only this cycle's own layers lend their curves, so another cycle on this face may crowd the same fragment differently. A molecule that may lie on top of the layer takes almost no room, so one that evaporates slowly can pile up past a layer. A metal complex's saddle is raised as its reactants are, and any other by the mean of its two sides. There are no hydrogen bonds between unlike species, so NH3 and H2O are hindered too much. In 5678 of our rev-vdW-DF2 calculations of a fragment or a saddle in a layer of another, made after this rule was chosen, the mean rise was 0.52 eV, and 0.80 eV by this rule, whose mean error was 0.50 eV (77% of the rises' mean size). 40% of those layers were of O, CO, Cl or F, and 75% on pure metals. A full layer can jam, since a step's products need their whole size in it, which can give a false lack of growth. Growth can be very sensitive to those sizes: making one residue 7% smaller cut one cycle's a hundredfold, and giving fragments that differ only in H their own sizes, in place of one, moved some onsets by over 200 K, in several functionals alike. The model also assumes that H crowds only H, that bare metal atoms crowd only each other, that a co-reactant's own O, N, halogen, Si, B, Al or Zn species crowd only each other (but for O beside a halide or oxide precursor), and that all the rest crowd each other. In DFT's layers those groups do crowd each other. The assumption stands in for a real layer's defects and for reactions on top of it, so the groups' amounts can add up to more than a real face holds. One further run has a single group."}, "checks_against_measurements": ["This model missed our pass mark against published processes (70% of each outcome right, and temperatures within 50 K, better than guessing their median and 75% in order). So did an earlier version, whose cases guided its changes. It ran at its own doses, on flat faces, and is fitted to no case, but wasn't built blind to any. Growth counted, self-limited or not, at any temperature that the paper tried, unless one foreign solid stayed favoured. The figures are rev-vdW-DF2's. Its new cases are too few for a pass. Of 6 processes that grew the metal, it grew it in 3, but all of those are just old cases with one more dose. In 6 that grew an oxide or a nitride, it grew no metal, but nothing else either. For 7 precursors, its temperatures of decomposition were a mean 219 K from the published ones (42% of the absolute temperature; +162 K with its sign), or 120 K (23%; +40 K) if their carbon can become graphite, against 85 K for guessing their median. Many of the published ones are only upper bounds, and one is disputed. On the old cases, which are no test of the changes, it grew the metal in 19 of the 24 that did (RPBE in 4, and rev-vdW-DF2 in 2 if every adsorbate crowds every other), and wrongly in 3 of the 11 that didn't. It was off by 78 K (16%; +58 K) in 18 lowest reported temperatures of growth, against 47 K for guessing, and by 267 K (50%; +255 K) in 8 of decomposition, or 126 K (24%; +37 K) with graphite, against 86 K. Temperatures outside 50 to 650 °C count as those ends, and without graphite 9 of the 15 precursors didn't decompose below 650 °C. Most of the processes that grew the metal burn the ligands of Ru, Rh or Ir, and none confirms the model's growth from a chloride, or of a silicide or an aluminide.", "Against the tabulated enthalpies of 26 whole reactions of 12 precursors (halides, carbonyls and RuO₄), for each molecule of precursor, the mean absolute error was 1.57 eV (47% of the mean size) in rev-vdW-DF2, 1.59 (47%) in r²SCAN+rVV10, 1.94 (57%) in optB88-vdW and 1.76 (52%) in RPBE. Every one was too far uphill in every method, so the methods' spread doesn't show this error. VASP repeated three of them in all but RPBE, and was a further 0.05 to 0.36 eV uphill (2% to 13% of the error). In rev-vdW-DF2, 93 differences between them of over 0.3 eV (5.1 on average) were 15% off, and 95% had the right sign. So rev-vdW-DF2 missed our pass mark (0.5 eV and 15%). For 3 that burn two precursors' ligands, the mean absolute error was 5.53 eV (8.9% of the mean size) in rev-vdW-DF2, 4.46 (7.1%) in r²SCAN+rVV10, 5.67 (9.1%) in optB88-vdW and 4.88 (7.8%) in RPBE. So rev-vdW-DF2 missed our pass mark (the same).", "Against 15 barriers of small molecules on Ru, Rh, Ir and NiAl, derived from measurements (three are those of functionals that match molecular beams, one of them RPBE), the mean absolute error was 0.41 eV (46% of the mean size) in rev-vdW-DF2, 0.50 (55%) in r²SCAN+rVV10, 0.35 (39%) in optB88-vdW and 0.16 (18%) in RPBE. On average rev-vdW-DF2 put the 7 from the gas 0.56 eV (77%) too low, the 5 splittings on the surface 0.29 eV (31%) too low and the 3 recombinations 0.28 eV (22%) too high. In rev-vdW-DF2, 29 differences between them of over 0.2 eV (0.87 on average) were 58% off, and 86% had the right sign. So rev-vdW-DF2 missed our pass mark (0.2 eV and 25%, with differences under 50% off and 85% right in sign). RPBE met it. Trends between faces are barely tested. No measured case had a halogen, a precursor or a large ligand, or was on Mo or a silicide.", "Against 9 binding energies of H, O and small molecules on Ru, Rh and Ir, derived from measurements, the mean absolute error was 0.33 eV (29% of the mean size) in rev-vdW-DF2, 0.49 (43%) in r²SCAN+rVV10, 0.33 (29%) in optB88-vdW and 0.29 (25%) in RPBE. In rev-vdW-DF2, all of them were too strong. RPBE's error is mostly that of NH₃ and two alkanes, which it binds too weakly or not at all. In rev-vdW-DF2, 7 differences between them of over 0.2 eV (0.61 on average) were 25% off, and 100% had the right sign. So rev-vdW-DF2 missed our pass mark (0.2 eV and 25%, with differences under 50% off and 85% right in sign). Trends between faces are barely tested. No measured case had a halogen, a precursor or a large ligand, or was on Mo or a compound."], "this_network": {"fragments": 37, "steps": {"with a saddle": 54, "with no saddle on their lowest proposed path": 5, "with an estimated top": 5, "dropped, since a fragment of theirs falls apart by itself": 1}, "layers": 9}, "how_steps_are_given": "Each functional's list is the reaction energy and the barrier (electronic, in eV), and log10 of the rate constant per second at 200, 300 and 400 °C. All are for the bare face, and count from reactants that lie apart, so crowding changes them. A rate is the constant times each reactant's coverage, and a landing's is for one site at its dose's pressure. The bonds and the prefactor are rev-vdW-DF2's, and the prefactor goes with the electronic barrier at 300 °C. The lists of fastest steps rank only scissions, chosen transfers and desorption, and not additions or most other reverse steps, which may be faster.", "cycle": {"simulation": "rev-vdW-DF2's at 650 °C", "outcome": "self-limited growth, with solid MoO2 favoured", "its last cycle's balance for each Mo atom, to two figures, without traces but with side reactions, which an endless supply of gas can make huge": "2.1 MoO2I2(g) + 3.1e+06 N2H4(g) → Mo(s) + 0.83 MoOI2(g) + 0.25 MoO3(g) + 6.2e+06 H2(g) + 0.17 I2(g) + 3.1e+06 N2(g) + 0.14 NH3(g) + 2.6 H2O(g) + 2.2 I(g)", "doubt": "For its gases to leave at 650 °C, the model's crowding has to weaken their binding: I's by at least 1.0 eV, MoOI2's by at least 3.8 eV and MoO3's by at least 3.9 eV. On a real face they may stay, or react in another way.", "route": "One closed route along that cycle's net flows, for one unit of Mo. Others run beside it, so its net reaction needn't be the balance.", "net": {"reaction": "MoO2I2(g) + 2 N2H4(g) → Mo(s) + 2 H2(g) + 2 N2(g) + 2 H2O(g) + 2 I(g)", "electronic energy, and free energy at 200, 300 and 400 °C with each gas at 1 bar, in eV": {"rev-vdW-DF2": [2.41, -1.08, -1.68, -2.29], "r²SCAN+rVV10": [2.47, -1.01, -1.61, -2.22], "optB88-vdW": [2.39, -1.09, -1.69, -2.3], "RPBE": [2.09, -1.4, -2.0, -2.61]}, "agreement": "The functionals agree on the sign at 300 °C, where they differ by up to 0.39 eV, or 22% of its mean size.", "by_other_methods": {"about": "Enthalpy at 298 K, partly from measurement. The gases and the solid's free atoms are in each method, in Gaussians, with rev-vdW-DF2's vibrations. The atoms condense by their elements' measured enthalpies of sublimation (CRC Handbook, 2000), and a compound forms from its elements in rev-vdW-DF2. It has no spin–orbit coupling, whose lowering of a heavy atom would put deposition further downhill. No rate or simulation uses it. Against the tabulated enthalpies of 12 reductions of gaseous halides and oxides by H₂, the mean absolute error was 0.46 eV (20% of the mean size) in ωB97M-V, 0.55 (23%) in ωB97M(2) and 0.35 (15%) in CCSD(T). So ωB97M-V missed our pass mark (0.5 eV and 15%). On the 26 reactions by which the slabs' methods were checked, the mean absolute error was 0.72 eV (21% of the mean size) in ωB97M-V, 0.85 (25%) in ωB97M(2) and 0.32 (9.4%) in CCSD(T). On the 3 that burn ligands, the mean absolute error was 1.68 eV (2.7% of the mean size) in ωB97M-V, 1.68 (2.7%) in ωB97M(2) and 0.32 (2.1%) in CCSD(T) (on the 1 that gave a value). No scored case had Rh or Ir.", "enthalpy_at_25_°C_eV": {"CCSD(T)": -0.27, "ωB97M-V": -0.67, "ωB97M(2)": 0.36}}}, "doses": [{"dose": "MoO2I2", "sum": "MoO2I2(g) → Mo(s) + 2 I(g) + 2 O*", "steps": [{"step": "MoO2I2(g) → MoO2I2*", "rev-vdW-DF2": [-7.06, 0.0, 3.6, 3.6, 3.5], "r²SCAN+rVV10": [-7.81, 0.0, 3.6, 3.6, 3.5], "optB88-vdW": [-6.9, 0.0, 3.6, 3.6, 3.5], "RPBE": [-4.81, 0.0, 3.6, 3.6, 3.5]}, {"step": "MoO2I2* → MoO2I* + I*, with no saddle by assumption", "note": "Many starts of MoO2I2* fell apart as they relaxed on the learned potential PET-MAD, so the simulation lets it split and rejoin with no saddle, beside any path that has one. DFT didn't test that.", "reaction_energy_eV": {"rev-vdW-DF2": -0.19, "r²SCAN+rVV10": -0.22, "optB88-vdW": -0.2, "RPBE": -0.24}}, {"step": "MoO2I* → MoO2* + I*", "rev-vdW-DF2": [-0.94, 0.13, 10.8, 11.1, 11.2], "r²SCAN+rVV10": [-0.99, 0.1, 11.1, 11.3, 11.4], "optB88-vdW": [-0.94, 0.13, 10.8, 11.1, 11.2], "RPBE": [-1.11, 0.1, 11.2, 11.3, 11.5], "bonds_at_the_saddle": "Mo–I 3.26 Å", "log10_prefactor": 12.2}, {"step": "MoO2* → MoO* + O*", "rev-vdW-DF2": [0.12, 0.96, 3.1, 4.9, 6.2], "r²SCAN+rVV10": [0.07, 0.96, 3.2, 4.9, 6.2], "optB88-vdW": [0.12, 0.91, 3.6, 5.3, 6.5], "RPBE": [0.03, 0.9, 3.7, 5.4, 6.6], "bonds_at_the_saddle": "Mo–O 2.34 Å", "log10_prefactor": 13.3}, {"step": "MoO* → Mo(s) + O*, as at a kink, with no saddle by assumption", "reaction_energy_eV": {"rev-vdW-DF2": -0.34, "r²SCAN+rVV10": -0.37, "optB88-vdW": -0.3, "RPBE": -0.28}}, {"step": "I* → I(g)", "times": "2", "rev-vdW-DF2": [3.8, 3.8, -26.0, -19.0, -14.1], "r²SCAN+rVV10": [4.01, 4.01, -28.3, -20.9, -15.8], "optB88-vdW": [3.75, 3.75, -25.5, -18.6, -13.8], "RPBE": [3.23, 3.23, -19.9, -14.0, -9.9], "log10_prefactor": 14.4}]}, {"dose": "N2H4", "sum": "2 N2H4(g) + 2 O* → 2 H2(g) + 2 N2(g) + 2 H2O(g)", "steps": [{"step": "N2H4(g) → N2H4*", "times": "2", "rev-vdW-DF2": [-1.87, 0.0, 5.2, 5.1, 5.1], "r²SCAN+rVV10": [-2.05, 0.0, 5.2, 5.1, 5.1], "optB88-vdW": [-1.85, 0.0, 5.2, 5.1, 5.1], "RPBE": [-1.14, 0.0, 5.2, 5.1, 5.1]}, {"step": "N2H4* + O* → NH2NH* + OH*", "times": "2", "rev-vdW-DF2": [-0.36, 0.42, 9.0, 9.6, 10.0], "r²SCAN+rVV10": [-0.39, 0.51, 8.1, 8.8, 9.3], "optB88-vdW": [-0.37, 0.42, 9.0, 9.6, 10.0], "RPBE": [-0.37, 0.52, 8.0, 8.7, 9.2], "bonds_at_the_saddle": "N–H 1.44 Å, H–O 1.13 Å", "log10_prefactor": 13.3}, {"step": "NH2NH* → NH2N* + H*", "times": "2", "rev-vdW-DF2": [-0.66, 0.85, 6.1, 7.4, 8.3], "r²SCAN+rVV10": [-0.74, 0.89, 5.7, 7.1, 8.0], "optB88-vdW": [-0.63, 0.95, 5.1, 6.5, 7.6], "RPBE": [-0.6, 0.99, 4.6, 6.2, 7.3], "bonds_at_the_saddle": "N–H 1.35 Å", "log10_prefactor": 14.9}, {"step": "NH2N* → NH2* + N*", "times": "2", "rev-vdW-DF2": [-2.34, 0.49, 8.8, 9.6, 10.2], "r²SCAN+rVV10": [-2.53, 0.56, 8.0, 9.0, 9.7], "optB88-vdW": [-2.4, 0.46, 9.1, 9.9, 10.4], "RPBE": [-2.43, 0.62, 7.4, 8.5, 9.2], "bonds_at_the_saddle": "N–N 1.77 Å", "log10_prefactor": 13.9}, {"step": "NH2* + O* → NH* + OH*", "times": "2", "rev-vdW-DF2": [0.38, 1.07, 2.5, 4.3, 5.5], "r²SCAN+rVV10": [0.37, 1.16, 1.5, 3.5, 4.8], "optB88-vdW": [0.4, 1.1, 2.3, 4.0, 5.3], "RPBE": [0.39, 1.27, 0.4, 2.5, 4.0], "bonds_at_the_saddle": "N–H 1.52 Å, H–O 1.11 Å", "log10_prefactor": 13.7}, {"step": "NH* → H* + N*", "times": "2", "rev-vdW-DF2": [-0.26, 0.97, 4.3, 5.8, 6.9], "r²SCAN+rVV10": [-0.31, 1.05, 3.4, 5.1, 6.3], "optB88-vdW": [-0.27, 1.03, 3.6, 5.3, 6.5], "RPBE": [-0.29, 1.04, 3.6, 5.2, 6.4], "bonds_at_the_saddle": "N–H 1.43 Å", "log10_prefactor": 14.4}, {"step": "2 OH* → H2O* + O*", "times": "2", "note": "Its lowest proposed path had no saddle. Any further barrier is the height of a pose on that path over the lowest one.", "rev-vdW-DF2": [0.94, 0.94, 3.2, 4.7, 5.8], "r²SCAN+rVV10": [1.05, 1.05, 2.0, 3.7, 4.9], "optB88-vdW": [0.99, 0.99, 2.7, 4.3, 5.4], "RPBE": [1.0, 1.23, -0.4, 1.7, 3.2], "log10_prefactor": 13.0}, {"step": "H2O* → H2O(g)", "times": "2", "rev-vdW-DF2": [0.85, 0.85, 6.8, 8.2, 9.1], "r²SCAN+rVV10": [0.98, 0.98, 5.4, 7.1, 8.2], "optB88-vdW": [0.85, 0.85, 6.8, 8.2, 9.2], "RPBE": [0.47, 0.47, 10.8, 11.5, 12.0], "log10_prefactor": 15.7}, {"step": "2 H* → H2*", "times": "2", "rev-vdW-DF2": [1.09, 1.13, 1.6, 3.8, 5.3], "r²SCAN+rVV10": [1.22, 1.23, 0.1, 2.6, 4.3], "optB88-vdW": [1.1, 1.15, 1.4, 3.6, 5.1], "RPBE": [1.1, 1.13, 1.5, 3.7, 5.2], "bonds_at_the_saddle": "H–H 1.11 Å", "log10_prefactor": 13.7}, {"step": "H2* → H2(g)", "times": "2", "rev-vdW-DF2": [0.44, 0.44, 10.3, 11.0, 11.5], "r²SCAN+rVV10": [0.57, 0.57, 8.9, 9.9, 10.5], "optB88-vdW": [0.41, 0.41, 10.6, 11.3, 11.8], "RPBE": [0.27, 0.27, 12.1, 12.5, 12.8], "log10_prefactor": 14.9}, {"step": "2 N* → N2*", "times": "2", "rev-vdW-DF2": [1.49, 1.7, -5.1, -2.0, 0.3], "r²SCAN+rVV10": [1.68, 1.91, -7.3, -3.8, -1.3], "optB88-vdW": [1.53, 1.74, -5.5, -2.3, 0.0], "RPBE": [1.61, 1.84, -6.6, -3.2, -0.8], "bonds_at_the_saddle": "N–N 1.72 Å", "log10_prefactor": 13.0}, {"step": "N2* → N2(g)", "times": "2", "rev-vdW-DF2": [1.91, 1.91, -3.3, 0.2, 2.6], "r²SCAN+rVV10": [2.03, 2.03, -4.6, -0.9, 1.7], "optB88-vdW": [1.79, 1.79, -2.1, 1.2, 3.5], "RPBE": [0.99, 0.99, 6.4, 8.2, 9.5], "log10_prefactor": 17.0}]}]}, "competing_reactions": {"fastest_steps_of_each_reactant_and_ligand": {"MoO2I2*": [{"step": "MoO2I2* → MoO2I* + I*, with no saddle by assumption", "values": "as above"}, {"step": "MoO2I2* → MoO2I* + I*", "rev-vdW-DF2": [-0.19, 0.19, 10.7, 11.1, 11.3], "r²SCAN+rVV10": [-0.22, 0.18, 10.9, 11.2, 11.4], "optB88-vdW": [-0.2, 0.2, 10.6, 11.0, 11.3], "RPBE": [-0.24, 0.15, 11.2, 11.4, 11.6], "bonds_at_the_saddle": "Mo–I 3.27 Å", "log10_prefactor": 12.8}, {"step": "MoO2I2* → MoOI2* + O*", "note": "In DFT further bonds parted beyond its top.", "rev-vdW-DF2": [-0.68, 0.19, 10.5, 10.8, 11.1], "r²SCAN+rVV10": [-0.75, 0.18, 10.6, 11.0, 11.2], "optB88-vdW": [-0.67, 0.15, 10.9, 11.2, 11.4], "RPBE": [-0.84, 0.09, 11.6, 11.8, 11.9], "bonds_at_the_saddle": "Mo–O 2.37 Å", "log10_prefactor": 12.5}, {"step": "MoO2I2* → MoO2I2(g)", "rev-vdW-DF2": [7.06, 7.06, -56.3, -43.4, -34.3], "r²SCAN+rVV10": [7.81, 7.81, -64.3, -50.0, -39.9], "optB88-vdW": [6.9, 6.9, -54.6, -41.9, -33.0], "RPBE": [4.81, 4.81, -32.3, -23.5, -17.4], "log10_prefactor": 18.7}], "N2H4*": [{"step": "N2H4* → 2 NH2*", "rev-vdW-DF2": [-3.47, 0.15, 12.5, 12.8, 12.9], "r²SCAN+rVV10": [-3.73, 0.21, 12.0, 12.3, 12.5], "optB88-vdW": [-3.52, 0.12, 12.9, 13.0, 13.1], "RPBE": [-3.5, 0.12, 12.9, 13.1, 13.1], "bonds_at_the_saddle": "N–N 1.69 Å", "log10_prefactor": 14.1}, {"step": "N2H4* + O* → NH2NH* + OH*", "values": "as above"}, {"step": "N2H4* → NH2NH* + H*", "rev-vdW-DF2": [-1.14, 0.6, 8.3, 9.1, 9.7], "r²SCAN+rVV10": [-1.24, 0.65, 7.8, 8.7, 9.3], "optB88-vdW": [-1.15, 0.66, 7.7, 8.6, 9.2], "RPBE": [-1.03, 0.81, 6.0, 7.2, 8.1], "bonds_at_the_saddle": "N–H 1.36 Å", "log10_prefactor": 14.3}, {"step": "N2H4* → N2H4(g)", "rev-vdW-DF2": [1.87, 1.87, -2.3, 1.0, 3.3], "r²SCAN+rVV10": [2.05, 2.05, -4.2, -0.6, 1.9], "optB88-vdW": [1.85, 1.85, -2.1, 1.1, 3.4], "RPBE": [1.14, 1.14, 5.5, 7.5, 8.8], "log10_prefactor": 17.4}]}, "the_precursor_alone": {"about": "One dose and purge of the precursor on the clean face at 400 °C, in rev-vdW-DF2's simulation.", "gases_given_off_less_taken_up_per_nm2": {"MoO2I2(g)": -10, "MoOI3(g)": 5.5, "I2(g)": 2.0, "MoI4(g)": 0.052, "I(g)": 0.015}, "left_on_each_nm2": {"O*": 15}, "doubt": "For its gases to leave at 400 °C, the model's crowding has to weaken their binding: MoOI3's by at least 4.7 eV and I2's by at least 3.1 eV. On a real face they may stay, or react in another way.", "one_of_its_routes": "MoO2I2(g) → 1/3 Mo(s) + 2/3 MoOI3(g) + 4/3 O*", "steps": [{"step": "MoO2I2(g) → MoO2I2*", "values": "as above"}, {"step": "MoO2I2* → MoOI2* + O*", "times": "2/3", "values": "as above"}, {"step": "MoO2I2* → MoO2I* + I*, with no saddle by assumption", "times": "1/3", "values": "as above"}, {"step": "MoO2I* → MoO2* + I*", "times": "1/3", "values": "as above"}, {"step": "MoOI2* + I* → MoOI3*", "times": "2/3", "rev-vdW-DF2": [0.93, 0.96, 1.7, 3.5, 4.8], "r²SCAN+rVV10": [1.02, 1.04, 0.8, 2.8, 4.1], "optB88-vdW": [0.85, 0.9, 2.4, 4.0, 5.2], "RPBE": [1.04, 1.08, 0.5, 2.5, 3.9], "bonds_at_the_saddle": "Mo–I 3.24 Å", "log10_prefactor": 12.0}, {"step": "MoOI3* → MoOI3(g)", "times": "2/3", "rev-vdW-DF2": [7.51, 7.51, -59.8, -46.0, -36.4], "r²SCAN+rVV10": [8.11, 8.11, -66.3, -51.4, -40.9], "optB88-vdW": [7.34, 7.34, -58.0, -44.6, -35.1], "RPBE": [5.24, 5.24, -35.6, -26.1, -19.4], "log10_prefactor": 20.0}, {"step": "MoO2* → MoO* + O*", "times": "1/3", "values": "as above"}, {"step": "MoO* → Mo(s) + O*, as at a kink, with no saddle by assumption", "times": "1/3", "values": "as above"}]}, "by_thermodynamics": {"about": "Each reactant's most favourable overall reaction by itself or with the film, whatever its rate, among the calculated solids and this network's gases, by rev-vdW-DF2's free energy at 300 °C.", "MoO2I2": {"reaction": "Mo(s) + MoO2I2(g) → MoI2(s) + MoO2(s)", "electronic energy, and free energy at 200, 300 and 400 °C with each gas at 1 bar, in eV": {"rev-vdW-DF2": [-2.69, -1.48, -1.24, -1.01], "r²SCAN+rVV10": [-3.13, -1.92, -1.68, -1.45], "optB88-vdW": [-2.95, -1.74, -1.5, -1.27], "RPBE": [-0.73, 0.47, 0.71, 0.95]}, "agreement": "The functionals disagree on the sign at 300 °C, where they differ by up to 2.39 eV, or 186% of its mean size."}, "N2H4": {"reaction": "4 Mo(s) + N2H4(g) → 2 Mo2N(s) + 2 H2(g)", "electronic energy, and free energy at 200, 300 and 400 °C with each gas at 1 bar, in eV": {"rev-vdW-DF2": [-2.49, -3.43, -3.52, -3.62], "r²SCAN+rVV10": [-2.29, -3.23, -3.32, -3.42], "optB88-vdW": [-2.59, -3.53, -3.63, -3.73], "RPBE": [-1.28, -2.22, -2.32, -2.42]}, "agreement": "The functionals agree on the sign at 300 °C, where they differ by up to 1.31 eV, or 41% of its mean size."}}, "decomposition_in_the_gas": {"method": "Single points in Gaussian bases in our DFT code, on PBE0-D3(BJ) structures, for the single steps that a search with the learned potential OrbMol-v2 found likeliest. Saddles have transition-state theory's rates, and bonds that break without one a ceiling, from rejoining at every collision. The rates are for 10 Pa of the vapour in 100 Pa of N2, and are forward ones alone, so less is lost where the products rejoin. Surfaces, chains and routes of several steps aren't counted, and can be far faster. Against 5 measured rates of silanes' and aluminium alkyls' eliminations at high pressure, the rates were off by a mean factor of 18.1 in ωB97M-V, 19.8 in PBE0-D3(BJ) and 86.0 in r²SCAN-D4. As free-energy barriers, in ωB97M-V, 8 differences between them of over 0.2 eV (0.68 on average) were 29% off, and 100% had the right sign. So ωB97M-V missed our pass mark (tenfold, with differences under 50% off and 85% right in sign). No transition metal's rate was checked, nor the slowing at low pressure. These rates aren't in the simulation.", "MoO2I2": {"fastest_at_400_°C": "MoO2I2 → MoO2I + I", "log10 of a ceiling on the calculated channels' forward rate per second at 200, 300 and 400 °C": {"ωB97M-V": [-12.8, -8.4, -5.3], "PBE0-D3(BJ)": [-15.4, -10.5, -7.0], "r²SCAN-D4": [-16.6, -11.4, -7.8], "ωB97M(2)": [-16.1, -11.0, -7.5], "CCSD(T)": [-15.3, -10.3, -6.9]}}, "N2H4": {"fastest_at_400_°C": "N2H4 → 2 NH2", "doubts": ["The total lacks N2H4 → NHNH + H2, which has no rate but may be faster."], "log10 of a ceiling on the calculated channels' forward rate per second at 200, 300 and 400 °C": {"ωB97M-V": [-16.7, -11.6, -8.0], "PBE0-D3(BJ)": [-16.1, -11.1, -7.6], "r²SCAN-D4": [-13.5, -9.0, -5.9], "ωB97M(2)": [-16.8, -11.7, -8.1], "CCSD(T)": [-15.6, -10.7, -7.3]}}}}, "simulated_growth": {"about": "Simulated every 25 °C. Growth is the metal's atoms a nm² in the last cycle, and counts from 0.15. It's unlimited, as in chemical vapour deposition, if it's over 30 or if a dose of the precursor by itself still deposits over a quarter as much after 200 to 1,900 s of it, on the shared steps, which lack any traps or routes that this cycle's add. That deposit may then still be changing, by tenfold or more. What one reactant deposits otherwise is named at about that share, and etching is a net loss of the metal. Such rates assume an endless supply of gas. Self-limited growth needn't be saturated, since the cycle may clear the residues that stop a reactant by itself. A window is where growth is self-limited, the metal's share of the deposit is within 9 at.% of the film's, the precursor doesn't go on depositing with its residues, and no foreign solid is named. One is named only if it's favoured at the end of every dose (in unlimited growth, of the precursor's), among the elements and the incomplete set of compounds, nearly all binary, that were calculated. The face also has to hold over one atom a nm² of each of its foreign elements, even if only in whole ligands, so a solid may be favoured within a window too. Of several, the one that gains most for each of its atoms is named, though another may be more stable. All four functionals put every checked deposition from a halide, a carbonyl or RuO4 too far uphill, by about half of its enthalpy's mean size, so a lack of growth, or etching, may be false even where they agree.", "doubt": "In the model all sites are alike, and each fragment and top has the best place that was found, so on this face every site can act as the step's edge, and the terraces have no paths of their own. MoO3 leaves as fast as its vapour pressure in the model allows at 650 °C in rev-vdW-DF2. That rate is an upper bound, and the pressure can be several powers of ten off, so any etching, onset or end of growth there is unsure. In rev-vdW-DF2 MoO2I2's dose is over 10,000 times its vapour pressure at 50 to 75 °C, so it would probably just condense there. The model doesn't let it, so any growth there may be false. Near or below the simulated amounts of N* and O*, DFT's layers rebuild the face or react, so their saturation is unsure, and a real face may go on reacting.", "rev-vdW-DF2": {"outcomes": {"50 to 225 °C": "no growth of Mo, with solid MoN favoured", "250 °C": "no growth of Mo, with solid MoN favoured; the precursor by itself deposits more if its residues can form MoO2", "275 to 325 °C": "no growth of Mo, with solid MoO2 favoured; the precursor by itself deposits more if its residues can form MoO2", "350 to 625 °C": "no growth of Mo, with solid MoO2 favoured", "650 °C": "self-limited growth, with solid MoO2 favoured"}, "°C": [100, 150, 200, 250, 300, 350, 400], "Mo in a cycle": [0, 0, 0.023, 0, 0, 0, 0], "Mo from the precursor alone": [0, 0, 0.023, 0.027, 0, 0, 0], "the same if its residues can form solids": [0, 0, 0.024, 0.36, 1.1, 0.02, 0], "still_changing_in_the_last_cycle": "200 °C", "earlier_cycles_that_did_grow_where_the_last_doesn't,_if_ten_or_more": {"225 °C": 16}, "at_400_°C_where_the_cycles_give_no_growth": {"left_on_each_nm2": {"O*": 16, "N*": 7.5}, "most_limiting_step": "None was found within a few cycles, but making 2 N* → N2* ten times faster both ways helps later. Over the last 20 of 200 more cycles the mean growth is 9.2e-05 with that haste, and 5.5e-06 without. No other step was followed so long."}}, "r²SCAN+rVV10": {"outcomes": {"50 to 225 °C": "no growth of Mo, with solid MoN favoured", "250 to 650 °C": "no growth of Mo, with solid MoO2 favoured"}, "°C": [100, 150, 200, 250, 300, 350, 400], "Mo in a cycle": [0, 0, 0, 0, 0, 0, 0], "Mo from the precursor alone": [0, 0, 0, 0.029, 0, 0, 0], "at_400_°C_where_the_cycles_give_no_growth": {"left_on_each_nm2": {"O*": 17, "N*": 7.7}, "most_limiting_step": "The face is still slowly filling with O, of which the doses remove less than they bring."}}, "optB88-vdW": {"outcomes": {"50 to 200 °C": "no growth of Mo, with solid MoN favoured", "225 °C": "no growth of Mo, with solid MoO2 favoured", "250 to 350 °C": "no growth of Mo, with solid MoO2 favoured; the precursor by itself deposits more if its residues can form MoO2", "375 to 650 °C": "no growth of Mo, with solid MoO2 favoured"}, "°C": [100, 150, 200, 250, 300, 350, 400], "Mo in a cycle": [0, 0, 0.015, 0, 0, 0, 0], "Mo from the precursor alone": [0, 0, 0.028, 0.027, 0, 0, 0], "the same if its residues can form solids": [0, 0.035, 0.023, 0.29, 1.1, 0.74, 0.0093], "still_changing_in_the_last_cycle": "200 °C", "earlier_cycles_that_did_grow_where_the_last_doesn't,_if_ten_or_more": {"225 °C": 13}, "at_400_°C_where_the_cycles_give_no_growth": {"left_on_each_nm2": {"O*": 17, "N*": 7.4}, "most_limiting_step": "None was found within a few cycles, but making 2 OH* → H2O* + O* ten times faster both ways helps later. Over the last 20 of 200 more cycles the mean growth is 0.00069 with that haste, and 0.00018 without. No other step was followed so long."}}, "RPBE": {"outcomes": {"50 to 500 °C": "no growth of Mo", "525 to 550 °C": "etching", "575 to 650 °C": "the equations couldn't be integrated"}, "°C": [100, 150, 200, 250, 300, 350, 400], "Mo in a cycle": [0, 0, 0, 0, 0, 0, 0], "Mo from the precursor alone": [0, 0, 0, 0, 0, 0, -0.0052], "at_400_°C_where_the_cycles_give_no_growth": {"left_on_each_nm2": {"N*": 5.4, "MoO3*": 3.4, "O*": 2.8}}}, "rev-vdW-DF2, if every adsorbate crowds every other": {"50 to 150 °C": "no growth of Mo, with solid MoO2 favoured", "175 to 200 °C": "no growth of Mo, with solid MoN favoured", "225 °C": "no growth of Mo, with solid MoO2 favoured", "250 to 325 °C": "no growth of Mo, with solid MoO2 favoured; the precursor by itself deposits more if its residues can form MoO2", "350 to 650 °C": "no growth of Mo, with solid MoO2 favoured"}, "rev-vdW-DF2, if a metal atom can join or leave the film with one halogen, as at a kink": {"50 to 225 °C": "no growth of Mo, with solid MoN favoured", "250 °C": "no growth of Mo, with solid MoN favoured; the precursor by itself deposits more if its residues can form MoO2", "275 to 325 °C": "no growth of Mo, with solid MoO2 favoured; the precursor by itself deposits more if its residues can form MoO2", "350 to 625 °C": "no growth of Mo, with solid MoO2 favoured", "650 °C": "self-limited growth, with solid MoO2 favoured"}}, "one_simulated_cycle": {"about": "Cycle 4 of rev-vdW-DF2's simulation at 650 °C, on each nm². Only the largest amounts are given.", "doses": [{"dose": "MoO2I2", "gases_given_off_less_taken_up": {"I(g)": 0.43, "MoO2I2(g)": -0.42, "MoOI2(g)": 0.16, "MoO3(g)": 0.036, "I2(g)": 0.035, "MoO2I(g)": 0.0073, "N2(g)": 0.0059}, "left_after_its_purge": {"O*": 16, "N*": 5.4, "Mo*": 0.073}}, {"dose": "N2H4", "gases_given_off_less_taken_up": {"H2(g)": 1200000, "N2H4(g)": -610000, "N2(g)": 610000, "H2O(g)": 0.51, "NH3(g)": 0.028, "MoO3(g)": 0.013}, "left_after_its_purge": {"O*": 15, "N*": 5.4, "Mo*": 0.073}}]}, "simulated_window_up_to_400_°C": {"rev-vdW-DF2": "none", "r²SCAN+rVV10": "none", "optB88-vdW": "none", "RPBE": "none", "agreement": "No functional has one.", "rev-vdW-DF2, if every adsorbate crowds every other": "none", "rev-vdW-DF2, if a metal atom can join or leave the film with one halogen, as at a kink": "none"}}